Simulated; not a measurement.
{"formula": "Mg3PdPt", "space_group": "Cmcm", "property": "optical response and colour of a metal", "method": {"name": "r²SCAN", "program": "dft", "known_error": "In our tests on 21 metals, its reflectance near 633 nm missed the measured one by 4 percentage points in the median, but by 19 to 28 in copper, TiN and AuAl₂, and in an earlier test by 38 in VN."}, "notes": ["The spectrum is that of independent particles, without local fields or spin–orbit coupling. The free electrons' damping isn't calculated, but taken as 0.1 eV. The transitions between bands are smeared by 0.1 eV, and their lifetimes, which would smooth peaks and dips, are left out.", "A reflectance is a flat surface's at normal incidence, and the colour is that of its mirror reflection in daylight. They and ε are means over polarisations. The film is free-standing and has that mean ε, and the sunlight is AM1.5G. The sphere is far smaller than the wavelength, and a value for a range is a mean over photon energy.", "The lowest plasmon is taken as the first energy at which ε₁ rises through zero with an ε₂ under 2, or under 5 if that zero is sharp. The strongest peak of energy loss can lie far higher. Over 8 eV ε₁ often grazes zero, so the plasmon can be many eV wide, and another zero could have counted. Its energy hasn't been tested against measurement."], "values": {"unscreened_plasma_energy_of_free_electrons_eV": 6.28, "least_unscreened_plasma_energy_over_polarisations_eV": 5.22, "polarisation_of_plasmon_and_onset": "along c", "lowest_plasmon_eV": 12.34, "interband_onset_eV": null, "reflectance_percent": {"450 nm": 52, "550 nm": 66, "633 nm": 74, "650 nm": 75}, "permittivity_at_633_nm": {"ε1": -12, "ε2": 9.5}, "interband_ε2": {"0.5 eV": 78, "0.75 eV": 52, "1 eV": 32, "1.25 eV": 20, "1.5 eV": 12, "2 eV": 8.8, "3 eV": 8.2, "5 eV": 4.0}, "plasmonic_quality_−ε1/ε2_at_633_nm": 1.3, "colour_CIELAB": {"L*": 85, "a*": 2, "b*": 13, "C*": 13}, "sunlight_absorbed_by_an_opaque_piece_percent": 25, "daylight_through_a_10_nm_film_percent": 41, "width_of_hyperbolic_range_eV": 0.0, "absorption_of_a_small_sphere_in_water_um2_per_um3": {"400 to 700 nm": 27, "700 to 1350 nm": 2.7}, "mean_interband_ε2_from_800_to_2500_nm": 36}, "structure": {"cell": {"a": 4.567, "b": 15.989, "c": 4.57}, "sites": [["Mg", "4c", 0, 0.0634, 0.25], ["Mg", "4c", 0, 0.2498, 0.25], ["Mg", "4c", 0, 0.4356, 0.25], ["Pd", "4c", 0, 0.6535, 0.25], ["Pt", "4c", 0, 0.8484, 0.25]], "relaxed_in": "r²SCAN", "starting_structure": "a calculated one from the Alexandria database"}, "ground_state": {"method": "r²SCAN", "program": "dft", "energy_above_hull_meV_per_atom": 42, "magnetic_order": "none"}, "notes_on_the_results": {"notes": ["The free electrons' plasma energy is 6.28 eV (6.7 along a, 5.2 along b and 6.8 along c). The plasmon is given for light polarised along c, where the crystal conducts best. That polarisation's ε₁ first rises through zero at 8.08 eV, but with an ε₂ of 2.3 that is too damped to count as a plasmon. With such a loss a zero counts only if its width is under a fifth of its energy, and this one's width is more than that energy. The lowest zero that is sharp, or has little loss, is the plasmon at 12.34 eV.", "For light polarised along c, the ε₂ of the transitions between bands is already over 1 at 0.3 eV, the lowest energy that is looked at, so no onset is given. A clear window, in which it stays under 1 just above the plasmon, is looked for only where the plasmon lies under 5 eV.", "At 633 nm, depending on the polarisation, it reflects 77% along a, 72% along b and 72% along c, a contrast of 6 points by the unrounded values.", "The absorption of a small sphere of it in water has no strong, clear peak between 0.5 and 5 eV, but rises to 123 μm² per μm³ by 5 eV. The sphere's plasmon needs ε₁ near −3.5 and a small ε₂."]}, "run_times": {"this_property": ["r²SCAN single point with independent-particle optics (10 atoms, 336 k-points, 168-point k-mesh for the optics, 140 bands, k·p interpolation between the k-points): 1.7 min on 4 vCPUs (AMD EPYC)."]}}